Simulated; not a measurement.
{"formula": "Sr2Pt7Ga12", "space_group": "P-6", "property": "orbital make-up of the electronic states", "method": {"name": "r²SCAN, with Löwdin's projections of the states", "program": "our DFT code", "known_error": "In our tests on 61 crystals, our DFT code and VASP agreed within 0.05 eV on a centre and 1 point on a share nine times in ten, but another choice of orbitals often changes a share by 10 to 60% of itself, and typically moves a centre by 0.1 eV, or by 0.3 for an early metal's d and 0.7 for a metal's p."}, "notes": ["Our DFT code projects the states on free atoms' orbitals, made orthogonal by Löwdin's method, and our own script averages over energy, so counts and shares are approximate.", "A shell's centre is the mean energy of the middle 80% of its filled states, over all its element's atoms, and its marks are the means around their 10% and 90% points. Its count includes its share of the bonds, so a formally empty shell has one too.", "Energies are from the Fermi level, and states are counted down to −12 eV, or −17 for Ga 4s and Ga 4p. A shell may have gaps between its marks, so its centre is a mean and needn't be a level. Weight in a distant band can pull a mark far out, and the centre too.", "Densities of states are of both spins, and are converged to about 5%, except beside narrow peaks and in dips. Those at the Fermi level are averaged over about 0.1 eV, so beside a steep edge they take in its tail.", "The rest of the states lies in shells that aren't named, such as most elements' outer s, or in no orbital, as between the atoms. Most metals' empty p shells aren't projected on, so their neighbours' counts and shares take in part of that weight.", "The empty d shell of Sr is projected on for the shares, and not for the counts.", "The d shell of Sr is wide enough to take in part of the neighbours' states, so its weight at the Fermi level can be too high.", "These states are calculated without spin–orbit coupling, which would split Pt 5d."], "structure": {"cell": {"a": 10.113, "c": 4.149}, "sites": [["Sr", "1a", 0, 0, 0], ["Sr", "1d", "1/3", "2/3", 0.5], ["Pt", "1e", "2/3", "1/3", 0], ["Pt", "3j", 0.0269, 0.4491, 0], ["Pt", "3k", 0.25, 0.2412, 0.5], ["Ga", "3j", 0.1431, 0.7478, 0], ["Ga", "3j", 0.374, 0.1975, 0], ["Ga", "3k", 0.0202, 0.2783, 0.5], ["Ga", "3k", 0.5394, 0.4168, 0.5]], "relaxed_in": "r²SCAN", "starting_structure": "a calculated one from the Alexandria database"}, "values": {"filled_shells": {"Pt 5d": {"electrons_per_atom": 9.0, "centre_eV": -3.88, "lower_mark_eV": -5.8, "upper_mark_eV": -2.2}, "Ga 4s": {"electrons_per_atom": 1.1, "centre_eV": -6.84, "lower_mark_eV": -10.1, "upper_mark_eV": -1.6}, "Ga 4p": {"electrons_per_atom": 2.2, "centre_eV": -4.04, "lower_mark_eV": -8.6, "upper_mark_eV": -0.7}}, "states_at_the_fermi_level_per_eV_per_atom": 0.27, "mean_states_per_eV_per_atom_in_ranges_from_the_fermi_level": {"−1.5 to 0 eV": 0.36, "−0.3 to 0 eV": 0.3, "0 to 0.3 eV": 0.24, "0 to 1.5 eV": 0.27}, "shares_at_the_fermi_level_percent": {"Ga 4p": 56, "Pt 5d": 22, "Ga 4s": 8, "Sr 4d": 8, "the rest": 7}, "states_at_the_fermi_level_per_eV_per_atom_of_its_element": {"Sr 4d": 0.22, "Pt 5d": 0.18, "Ga 4s": 0.037, "Ga 4p": 0.27}}, "ground_state": {"method": "r²SCAN", "program": "our DFT code", "energy_above_hull_meV_per_atom": 20, "magnetic_order": "none"}, "notes_on_the_results": {"notes": ["Within 1.5 eV of the Fermi level the density of states, per eV and atom and averaged over about 0.1 eV, is highest (0.43) at −1.25 eV. Within 1.5 eV of the Fermi level it is lowest (0.19) at +0.40 eV."]}, "run_times": {"this_property": ["Our DFT code, r²SCAN single point with density of states, 2 runs (21 atoms, 144 k-points, 1,024-point k-mesh for the density of states): 81 s to 2.7 min each on 16 vCPUs.", "Of these, the runs added for the analysis of the shells (methods run: r²SCAN) used 22 vCPU-minutes.", "Of these, the runs added for the analysis of the Fermi level (methods run: r²SCAN) used 44 vCPU-minutes.", "A calculation may also rest on runs that weren't added for it."]}}